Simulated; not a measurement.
{"defect": "a dangling bond on N, backed by two Si", "passivant": "H", "place": "4.5 Å into the amorphous Si₄O₅N₂ from interface 2, Si(001) under Si₄O₅N₂", "stack": "Si₄O₅N₂ on Si(001)", "series": ["one dangling bond's passivants (at H144, a dangling bond on N, backed by two Si) in a stack of Si₄O₅N₂ on Si(001), by the passivant", "H on the dangling bonds in a stack of Si₄O₅N₂ on Si(001)"], "model": "The clean cell has 236 atoms and is 11.5 × 11.5 Å in the plane. It repeats 18 Å of Si and 11 Å of amorphous Si₄O₅N₂, with no vacuum. In the plane the Si has r²SCAN's lattice constant (a = 5.444 Å). The film is one small, fully bonded network of about 2.4 g/cm³, which stands in for the glass. The channel's atoms with one, two and three bonds to O or N number 4, 4 and 1 at interface 1, and 4, 5 and 3 at interface 2. The cell is one of 48 networks that were annealed by switching bonds under a model of springs, with six H atoms on chosen sorts of site. The learned potential PET-MAD relaxed the lowest, and r²SCAN chose among eight for a low energy, a clean gap, a small field in the channel and a usual density. The cell was aged until 47 anneals and pushes with PET-MAD proposed nothing that r²SCAN put 0.01 eV lower. r²SCAN then relaxed its atoms and its period. A real interface has many local structures, and this is only one.", "method": "Plane-wave PAW DFT in our DFT code, with waves that fade out about a cutoff of 510 eV and end at 561, the one k-point (¼, ¼, ¼) and 0.01 eV of Gaussian smearing. The meta-GGA r²SCAN and the screened hybrid HSE06 each relaxed all the atoms, at a fixed lattice. The learned potential PET-MAD, which knows no charge, relaxed 11 starts of the bare defect and 14 with the passivant, and proposed their forms. Rough neutral single points, and then the relaxed states' orbitals, suggested which charges could be stable with the Fermi level between about -1.6 and 2.7 eV on HSE06's scale below. No charge past ±4 was tried, nor past ±2 in a cell that differs from the clean one only by an O atom or an added H. r²SCAN relaxed the likeliest forms, and any that were built by rule, with the charge +1, 0 or −1 when bare and 0 with the passivant. In each charge that the passivated one held, it also relaxed any new form among the lowest two that another learned potential found from those forms and 32 or more distortions. HSE06 relaxed the lowest of them, and further starts. Each charge's lowest state was then solved again with a free spin and a search for lower electronic states. A charge counts only if it stays at the defect, and its periodic images are removed by this study's own solution of Komsa and Pasquarello's model for layered dielectrics. The single points are only of the charges that HSE06 holds. So small a cell can't show a shallow level. A layer's band edges are calculated apart, in the same functional on a k-mesh, and lined up by the potential at its inner atoms. They are the bulk material's, and lack a thin layer's confinement, though a monolayer's are those of the lone sheet. A crystal's have r²SCAN's shift from spin–orbit coupling, which nothing else has, and a glass's lie in the tails of its bands. No energy has vibrations or temperature.", "known_errors": "Against 10 measured activation energies of H₂'s reaction with dangling bonds and of the H's loss, with zero-point terms, HSE06 was 0.35 eV off on average (16% of their size). That missed our marks, but beat predicting no change between like cases. The others' mean misses were: HISS 0.36 eV (17%), r²SCAN 0.39 eV (18%). At the Si and Ge of a channel, its barriers counted from H₂ in the gas were on average 0.33 eV too low (21%), and its energies to free an H atom 0.48 eV too high (18%). Some of the measured barriers count from H₂ dissolved in the oxide, which could move that first error by 0.1 eV (6%) either way. Those are all in Si, SiGe, SiC or SiO₂, and no other material's, passivant's or step's energy was checked. r²SCAN's anharmonic X–H stretches were on average 2.6% from 12 measured ones, some of them on free surfaces. That failed our check, as it did no better between like cases than predicting no change. Against 10 measured levels of dangling bonds at Si and SiC under SiO₂, HSE06 was 0.58 eV off on average (28% of the gap). That failed our check, as it did no better between like cases than predicting no change. On Si its +1/0 levels were on average 0.31 eV too low (28%), and its 0/−1 levels 0.13 eV too high (12%). On SiC those of a C adatom over a second-layer C, which may not be the measured centre, were 2.01 eV too high (62%). Against 46 measured levels of main-group defects in bulk crystals, placed in the middle of such stacks' channels, HSE06 gave a value for 43, and was 0.13 eV off on average (7% of the gap). That missed our marks, but beat predicting no change between like cases. Against 24 measured levels of transition metals placed likewise, HSE06 was 0.18 eV off on average (13% of the gap). That passed our check. Against 9 measured levels in insulators, which are less surely assigned, HSE06 gave a value for 7, and was 0.54 eV off on average (8% of the insulator's calculated gap), mostly too low. That missed our marks, but beat predicting no change between like cases. Against 36 measured valence offsets at insulators, HSE06 was 0.73 eV off on average (36% of their size), mostly too low. That missed our marks, but beat predicting no change between like cases. HSE06's isotropic hyperfine couplings were a median of 22% from 9 measured ones. That missed our marks, but beat predicting no change between like cases. A 4×4 k-mesh moved r²SCAN's formation energies of seven defects by up to 0.03 eV (about 1%) in a stack on Si that is 12 Å wide, and a Si vacancy's by 0.18 eV (about 5%) in one of 11 Å. The search for forms had one round unless the method says two, and it can miss a lower one, above all in a glass. After one round, a harder search put some charge over 0.1 eV lower in r²SCAN in 18 of 70 random defects, by 0.55 eV on average (19% of those formation energies) and up to 1.3. After two, a third round did so in 8 of 50 others, by 0.47 eV on average (23% of those formation energies) and up to 1.0. A state with fewer than two unpaired electrons had our DFT code's light search for lower electronic states, and its standard one lowered none of 180 such states. In 139 defects, VASP's r²SCAN levels on the same structures differed by 0.02 eV on average (0.8% of the first layer's HSE06 gap). In 73 cases drawn at random, a wider search from another seed found a passivated form over 0.1 eV lower in r²SCAN for 21, by up to 3.44 eV (74% of its binding energy). In 69 cases, VASP's r²SCAN binding energy on the same structures differed by 0.03 eV on average (0.5%).", "notes": ["The passivated site is the clean stack's own, which was built round this H.", "In each charge the search preferred forms in which the passivant stays as a cap on that atom. One with other bonds can be lower.", "The lone interstitial: In HSE06's charge +1 it brings the new bond N138–H237. In HSE06's charge −1 it brings the new bond Si176–H237.", "Bare: The defect may have further levels in its own layer's wider gap, since a charge whose orbital lies in the bands of Si can't be kept on it here.", "Bare: At a level outside the gap of Si, one of the two charges would in time give its carrier to those bands. It stays at the defect here, since this thin cell's gap is wider or its own atoms hold it.", "With the passivant: No other charge was run, as no form had an orbital at the defect that could take one in that range. This cell can't show a shallow level.", "With the passivant: The defect may have further levels in its own layer's wider gap, since a charge whose orbital lies in the bands of Si can't be kept on it here."], "conventions": "Edges, levels and orbitals count from each functional's own valence edge of Si, where that layer comes nearest to the bare defect, though a lone interstitial inside that layer counts from the edge at its own place. A built-in field makes that edge vary with depth, which moves any energy that changes the charge. A binding energy is what it takes to remove the passivant, and a reaction energy is negative where passivation gives energy off. An energy at an edge or at mid-gap has the Fermi level there in Si, and each defect in its lowest held charge. Atoms keep their numbers in the clean stack, added ones follow those, and z runs across the layers. Each near atom is at its periodic image nearest the defect, so a bond may cross the cell's edge. An IAO charge is an atom's charge in our DFT code's intrinsic atomic orbitals.", "band_edges_eV": {"HSE06": {"Si": {"valence": 0.0, "conduction": 1.13}, "amorphous Si₄O₅N₂": {"valence": -2.35, "conduction": 3.65}}, "HISS": {"Si": {"valence": 0.0, "conduction": 1.41}, "amorphous Si₄O₅N₂": {"valence": -2.69, "conduction": 4.18}}, "TASK": {"Si": {"valence": 0.0, "conduction": 1.0}, "amorphous Si₄O₅N₂": {"valence": -2.26, "conduction": 4.36}}, "r²SCAN": {"Si": {"valence": 0.0, "conduction": 0.76}, "amorphous Si₄O₅N₂": {"valence": -1.95, "conduction": 3.08}}, "G₀W₀ from HSE06, in the bulk crystal, on HSE06's scale, with no like correction to the defect's levels": {"known_error": "G₀W₀'s edges aren't shown to be better than the hybrids'. It has no vertex terms or vibrations, its gap of Si is 1.41 eV, or 26% over the 1.12 measured at room temperature, and a start from r²SCAN made seven crystals' gaps 6 to 15% narrower.", "Si": {"valence": -0.55, "conduction": 0.86}}}, "binding_energy_eV": {"against a free H atom": {"with both in charge 0": {"HSE06": 5.03, "HISS": 5.06}, "at the valence edge": {"HSE06": 4.68, "HISS": 5.0, "r²SCAN": 4.36}, "at mid-gap": {"HSE06": 4.12, "HISS": 4.3, "r²SCAN": 3.98}, "at the conduction edge": {"HSE06": 3.56, "HISS": 3.59, "r²SCAN": 3.6}}, "against interstitial H, as found at one place 4.3 Å into the amorphous Si₄O₅N₂": {"at the valence edge, where HSE06 gives that the charge +1": {"HSE06": 3.09, "r²SCAN": 3.05}, "at mid-gap, where HSE06 gives that the charge +1": {"HSE06": 3.09, "r²SCAN": 2.85}, "at the conduction edge, where HSE06 gives that the charge −1": {"HSE06": 2.03, "r²SCAN": 2.09}}}, "reaction_energy_at_mid-gap_eV": {"exchanging atoms with H₂ molecules": {"HSE06": -1.85, "HISS": -2.04, "r²SCAN": -1.65}}, "effect on the gap of Si": {"bare, it has the charge −1 across the gap, as a fixed charge or an ionised acceptor; with the passivant, it is neutral across the gap": ["HSE06", "HISS", "r²SCAN"]}, "lowest_held_charges_as_the_Fermi_level_rises_through_that_gap": {"bare": {"HSE06": ["−1"], "HISS": ["−1"], "TASK": ["−1"], "r²SCAN": ["−1"]}, "passivated": {"HSE06": ["0"], "HISS": ["0"], "r²SCAN": ["0"]}}, "charge_transition_levels_eV": {"bare": {"0/−1": {"HSE06": -0.35, "HISS": -0.05, "TASK": -0.77}}, "passivated": "No deep level was found."}, "agreement_of_the_functionals": {"spread_of_the_binding_energy_at_mid-gap": "0.32 eV, or 8% of HSE06's binding energy", "all_give_the_reaction_with_the_elements_one_sign": true, "all_give_one_effect_on_the_gap": true}, "bare_at_mid-gap_in_HSE06": [{"charge": "−1", "net_spin_moment_mu_B": 0, "atoms": [{"atom": "N143", "bonds_angstrom": {"Si173": 1.626, "Si159": 1.638}, "bond_angles_degrees": [125.2], "iao_charge": -1.2, "iao_charge_in_the_clean_stack": -1.07}], "largest_move_of_a_host_atom_angstrom": {"within 5 Å": 0.16, "beyond": 0.04}, "localised_orbitals": [{"eV": -1.07, "spin": "both", "filling": 1.0, "share_on_the_near_atoms": 0.86, "largest_shares": {"N143": 0.58, "N133": 0.09}}, {"eV": -0.7, "spin": "both", "filling": 1.0, "share_on_the_near_atoms": 0.34, "largest_shares": {"N143": 0.25}}, {"eV": -0.69, "spin": "both", "filling": 1.0, "share_on_the_near_atoms": 0.6, "largest_shares": {"N143": 0.43}}], "included_correction_for_periodic_images_eV": 0.16}], "passivated_in_HSE06": [{"charge": "0", "net_spin_moment_mu_B": 0, "atoms": [{"atom": "N143", "bonds_angstrom": {"H144": 1.01, "Si173": 1.713, "Si159": 1.726}, "bond_angles_degrees": [115.7, 118.1, 123.4], "iao_charge": -1.07, "iao_charge_in_the_clean_stack": -1.07}, {"atom": "H144", "bonds_angstrom": {"N143": 1.01}, "iao_charge": 0.34, "iao_charge_in_the_clean_stack": 0.34}], "distances_across_the_defect_angstrom": {"N143–H144": 1.01}, "largest_move_of_a_host_atom_angstrom": {"within 5 Å": 0.0, "beyond": 0.01}, "included_correction_for_periodic_images_eV": 0.0, "near_atoms_angstrom": {"N143": [-0.2, 0.36, 0.29], "H144": [0.2, -0.36, -0.29], "Si173": [-1.65, 1.07, -0.3], "Si159": [0.29, 0.44, 1.94], "N135": [-1.85, 0.78, -1.99], "O228": [1.42, -0.64, 2.37], "O235": [-2.96, 0.44, 0.43], "O208": [0.75, 1.96, 2.2], "N133": [-1.05, 0.14, 2.98], "O191": [0.27, -0.8, -3.06], "O204": [-1.81, 2.65, 0.06], "Si176": [-0.61, 0.61, -3.2], "O210": [-1.59, -2.34, 1.97], "O192": [-2.44, -2.67, -0.45], "O194": [2.18, 2.98, 0.33], "Si166": [1.14, 3.39, 1.53], "Si168": [-1.45, -1.5, 3.33], "Si164": [-1.69, 3.65, 1.34], "O214": [-1.7, 2.8, 2.71]}}], "hydrogen's_vibrations_in_r²SCAN": {"charge": "0", "stretches_with_only_that_bond's_atoms_moving_per_cm": [{"bond": "N143–H144", "length_angstrom": 1.012, "with_H": {"harmonic": 3558, "anharmonic_fundamental": 3417}, "with_D": {"harmonic": 2600, "anharmonic_fundamental": 2524}}], "harmonic_modes_of_its_H_with_all_other_atoms_held_per_cm": [278, 1075, 3440], "their_zero_point_energy_eV": {"H": 0.297, "D": 0.21}}, "run_times": ["r²SCAN relaxation in our DFT code, 35 runs (235 to 237 atoms): 49 to 350 s each on 16 vCPUs (AMD EPYC, AMD EPYC 9R45, Intel Xeon).", "search of the defect's forms with the learned potential PET-MAD, 4 runs (235 to 237 atoms): 127 to 648 s each on 16 vCPUs (AMD EPYC, Intel Xeon).", "r²SCAN single point with a search for lower states in our DFT code, 6 runs (235 to 237 atoms): 88 to 219 s each on 16 vCPUs (AMD EPYC, Intel Xeon).", "r²SCAN rough single points on the proposed forms in our DFT code, 10 runs (235 to 237 atoms): 29 to 180 s each on 16 vCPUs (AMD EPYC, Intel Xeon, Intel Xeon 6975P-C).", "HSE06 relaxation in our DFT code, 3 runs (235 to 236 atoms): 182 to 413 s each on 16 vCPUs (AMD EPYC, Intel Xeon).", "HSE06 single point with a search for lower states in our DFT code, 6 runs (235 to 237 atoms): 29 to 37 s each on one H200.", "HSE06 relaxation in our DFT code, 6 runs (235 to 237 atoms): 14 to 32 s each on one H200.", "HISS single point with a search for lower states in our DFT code, 3 runs (235 to 236 atoms): 45 to 62 s each on one H200.", "TASK single point with a search for lower states in our DFT code, 3 runs (235 to 236 atoms): 90 to 599 s each on 16 vCPUs (AMD EPYC).", "relaxations with a learned potential, and not DFT, 7 runs (236 to 237 atoms): 6 to 14 s each on one shared H100.", "HSE06 single point with a search for lower states in our DFT code (236 atoms): 701 s on 32 vCPUs (Intel Xeon).", "HISS single point with a search for lower states in our DFT code (236 atoms): 1,338 s on 32 vCPUs (Intel Xeon).", "r²SCAN displacements of hydrogen in our DFT code (236 atoms): 559 s on 16 vCPUs (Intel Xeon)."]}